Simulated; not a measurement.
{"formula": "TlGaUBr6", "space_group": "P-31c", "property": "effective masses", "method": {"name": "r²SCAN+U without spin–orbit coupling or phonons, as the bare bands' conductivity masses, averaged over each edge's carriers at 300 K", "program": "The DFT code and BoltzTraP2 26.3.1", "known_error": "We have no test on magnets or on bands as narrow as its electrons', whose masses depend strongly on the functional and the U, and whose real carriers often hop as small polarons."}, "notes": ["A carrier's mass is the harmonic mean over directions.", "The distance to the next band is the least at one k-point, among the states within 0.1 eV of the edge.", "A density-of-states mass is that of one band with both spins which would hold as many carriers.", "The moments are held in their order, which a real crystal may have lost at 300 K. Another order, even of nearly the same energy, can halve or double a heavy mass.", "These masses can depend strongly on the U, and with the same U two codes differed by a quarter in one of our tests. Real carriers in such a crystal may hop as small polarons, which are left out.", "In reality an actinide's 5f bands are much changed by spin–orbit coupling and by correlation, which are left out, so the figures for any edge that is made of them are only a rough guide.", "The remaining notes are on the crystal's structure and ground state.", "The ground state's moments on uranium are the spins alone, without the orbital moments that spin–orbit coupling brings. The real moments on uranium, and their order, may be quite different, or they may vanish.", "In our tests on UO₂, CeO₂ and CeF₃, the gap in r²SCAN+U was about 1 to 3 eV too narrow (against the measured gaps in Chen and Kaltsoyannis, J. Phys. Chem. C 126, 11426, 2022; Lukens et al., Chemical Science, 2023; and Itoh et al., Journal of Luminescence, 2009).", "With spin–orbit coupling a gap in r²SCAN+U is usually too narrow, so it needn't be nearer the real one than the gap without.", "r²SCAN+U can choose the wrong magnetic order, or give one to a crystal that really has none."], "caution": "Some of these results are doubtful; see the notes after them.", "structure": {"cell": {"a": 7.717, "c": 13.565}, "sites": [["Tl", "2b", 0, 0, 0], ["Ga", "2c", "1/3", "2/3", 0.25], ["U", "2d", "2/3", "1/3", 0.25], ["Br", "12i", 0.0291, 0.3795, 0.6311]], "relaxed_in": "r²SCAN+U (U = 1 eV on uranium)", "starting_structure": "a calculated one from the Alexandria database"}, "values": {"electron_mass_mₑ": 26, "electron_masses_by_direction_mₑ": {"in the ab plane": 33, "along c": 19}, "electron_density_of_states_mass_mₑ": 12, "effective_density_of_conduction_states_at_300_K_per_cm3": 1e+21, "conduction_bottom_at": "M", "distance_to_the_next_conduction_band_of_its_spin_eV": 0.0, "distance_to_the_conduction_bottom_of_the_other_spin_eV": 1.0, "hole_mass_mₑ": 1.1, "hole_masses_by_direction_mₑ": {"in the ab plane": 0.95, "along c": 1.4}, "hole_density_of_states_mass_mₑ": 0.65, "effective_density_of_valence_states_at_300_K_per_cm3": 1.3e+19, "valence_top_at": "Γ", "distance_to_the_next_valence_band_of_its_spin_eV": 0.17, "distance_to_the_valence_top_of_the_other_spin_eV": 0.36}, "ground_state": {"method": "r²SCAN+U", "program": "dft", "energy_above_hull_meV_per_atom": 107, "magnetic_order": "ferromagnetic", "kind_of_order_is_decided_in_this_method": false}, "notes_on_the_results": {"notes": ["The gap of these bands, 1.13 eV, is well under HSE06's, 2.20, so their edges may be other states than the real ones, or have other shapes.", "The remaining notes are on the crystal's structure and ground state.", "The magnetic order is undecided, since the lowest states are too close to rank with confidence. The spins lie 7.7 Å or more apart and hardly couple, so they would be paramagnetic at all but the lowest temperatures.", "The gap depends on the order: in r²SCAN+U and on the same k-points, another state, with opposed spins and no net moment, has a gap that is 0.14 eV wider."]}, "run_times": {"this_property": ["r²SCAN+U single point with band energies, 6 runs (18 atoms, 75 k-points, spin-polarised): from 53 s (bands at 38 k-points) to 4.8 min (bands at 320 k-points) on 16 vCPUs (Intel Xeon), summing to 15 min.", "BoltzTraP2, band interpolation and Boltzmann transport (18 atoms, 8 bands, 184 irreducible k-points): 6 s on 4 vCPUs (AMD EPYC).", "Together these used 3.9 vCPU-hours."]}}